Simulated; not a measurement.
{"formula": "CdPdF6", "space_group": "R-3", "property": "point defect", "of": {"defect": "Cd vacancy"}, "method": {"name": "r²SCAN supercell at one k-point, searched from several starting structures in PBEsol, corrected for its size, and set against HSE06's band edges", "program": "VASP 6.6.1, with our DFT code for the band edges and the permittivity, and pydefect 0.10.1 for the correction"}, "notes": ["Charges from +2 to −2 were calculated, in a supercell of 64 atoms whose images lie 10.2 Å apart. There, at one mean-value k-point, away from Γ, VASP relaxed 26 defect structures with PBEsol, and then, with r²SCAN, the best at each charge that the defect held. A relaxation stops, often at its first step in the second functional, once it is predicted to gain under 4 meV more in the first or 8 meV in the second, and that gain is counted. One that runs out of steps may have up to 50 meV left. The size correction (after Kumagai and Oba) uses a static permittivity of 5.4 to 6.2 by axis.", "At a charge of 0 or above, the vacancy's holes can bond the anions around it in many ways. So further starting structures brought those anions together, or moved one towards the empty site. The most promising new structures, if any, were also relaxed in r²SCAN, and count where it finds them clearly lower. A still lower one isn't ruled out.", "The remaining notes are on the crystal's structure and ground state.", "In our tests on compounds of Rh, Ir, Pd, Pt or Au with oxygen or a halogen, the gap in r²SCAN was typically 30 to 50% narrower than HSE06's, which may itself be too wide."], "caution": "Some of these results are doubtful; see the notes after them.", "structure": {"cell": {"a": 5.085, "c": 14.476}, "sites": [["Cd", "3a", 0, 0, 0], ["Pd", "3b", 0, 0, 0.5], ["F", "18f", 0.0217, 0.3673, 0.0892]], "relaxed_in": "r²SCAN", "starting_structure": "a calculated one from the Materials Project"}, "values": {"host_band_gap_eV": 4.08, "stable_charges": [0, -1, -2], "further_charges_may_be_stable": true, "transition_levels": [{"charges": "0/-1", "above_valence_band_eV": 1.69, "below_conduction_band_eV": 2.39}, {"charges": "-1/-2", "above_valence_band_eV": 2.31, "below_conduction_band_eV": 1.77}], "formation_energy_with_fermi_level_at_valence_band_top_eV": {"+2": 3.75, "0": 2.9, "-1": 4.59, "-2": 6.9}, "formation_energy_with_fermi_level_in_mid_gap_eV": 2.55, "growth_for_these_energies": {"favours_the_defect": "most", "chemical_potentials_from_elements_at_0_K_eV": {"Cd": -5.73}, "in_equilibrium_with": ["F₂ gas at 1000 K and 1 bar", "solid PdF₃ from our own calculations"]}, "opposite_growth": {"chemical_potentials_from_elements_at_0_K_eV": {"Cd": -4.46}, "in_equilibrium_with": ["solid CdF₂ from the Materials Project", "solid PdF₃ from our own calculations"], "adds_to_formation_energy_eV": 1.28}, "unpaired_electrons": {"0": 2, "-1": 1, "-2": 0}}, "ground_state": {"method": "r²SCAN", "program": "our DFT code", "energy_above_hull_meV_per_atom": 0, "magnetic_order": "none"}, "notes_on_the_results": {"notes": ["Aligned by the mean electrostatic potential, HSE06's valence-band top lies 1.27 eV below r²SCAN's, and its conduction-band bottom 0.51 eV above r²SCAN's, whose gap is 2.31 eV with the supercell's settings. Unless it is said below, a deep level stays put while those edges move, so its depth changes by that edge's shift.", "It isn't clear whether one of its orbitals shifts with a band edge from r²SCAN to HSE06, which leaves its donor level (between 3.02 and 4.08 eV below the conduction-band bottom) unsettled.", "At a charge of −2, its 6 nearest F (at first 2.23 Å away) move about 0.05 Å outwards. At a charge of −1, with one unpaired electron, its 6 nearest F (at first 2.23 Å away) move about 0.05 Å outwards. At a charge of 0, with two unpaired electrons, its 6 nearest F (at first 2.23 Å away) move by under 0.05 Å on average.", "The following capture's numbers are only for information, and aren't settled, since its level may in truth be shallow. At a charge of −2 the defect can capture a hole from the valence-band top, which frees 2.31 eV. The atoms then move, by 0.3 amu^½ Å in mass-weighted distance, and give 0.21 eV to phonons, so the emission peaks at 2.10 eV. Of that relaxation, 0.19 eV is the correction for the cell's size, mostly for the ions' polarisation beyond it. The motion and its forces are only those within the cell. They relax too little within the cell for the phonons' energy to be told from noise, but by a classical estimate the band is 0.24 eV wide at half its height at 300 K. As it came, that energy is 48 meV, for a Huang–Rhys factor of 4.4, which is only for information. The two states' parabolas cross 5.3 eV up, which is the classical barrier to capture without light. Any error in HSE06's gap passes into these energies.", "These numbers aren't settled, and are only for information. With the Fermi level at the valence-band top, the formation energy came out at 3.10 eV at a charge of +1.", "F₂ is taken as no richer than at 1000 K and 1 bar, and all else is at 0 K. With the Fermi level less than 0.63 eV below the conduction-band bottom its energy is below zero, so it would form until it had pushed the Fermi level back.", "At a charge of +2, where it isn't stable, the last carriers may be the band's own, which only so small a cell holds near the defect. The size correction reaches 1.6 eV, so the energy at a charge of −2 is less sure. The depth of the level (−1/−2) is nearly all the valence-band top's move to HSE06's and the size correction, so it may in truth be shallow. Each charge's spin was chosen at a k-point that splits degenerate levels, and in PBEsol unless another came close there, so a higher one may be the true one. In such a compound of Pd, HSE06's gap may be too wide as well as too narrow, and the levels' depths err with it. The edges' error also passes into the formation energies of charged states, and of those with a shallow or localised carrier."], "on_the_method": {"known_error": "This sort of defect wasn't checked systematically, but donors' levels deeper than 0.1 eV were 0.4 eV from measured ones on average, and anion vacancies' 0.6 eV; formation energies were 0.5 eV off for Schottky and Frenkel pairs, nearly all in halides, and a like calculation of neutral oxygen vacancies was 0.8 eV off."}}, "run_times": {"this_property": ["Our DFT code, r²SCAN single point (8 atoms, 98 k-points): 5 s on 4 vCPUs (Intel Xeon).", "Our DFT code, HSE06 single point with band energies (8 atoms, 98 k-points, bands at 1 k-point): 40 s on 16 vCPUs (Intel Xeon).", "Our DFT code, r²SCAN single point with band energies (8 atoms, 196 k-points, bands at 4 k-points): 10 s on 4 vCPUs (Intel Xeon).", "Our DFT code, r²SCAN DFPT Γ-point phonons, permittivity and Born charges with their ground state (8 atoms, 162 k-points, further k-points of its own for the field's response): 20 s on 16 vCPUs (Intel Xeon).", "pydefect, finite-size charge corrections, 30 runs: 1 to 3 s each on 4 vCPUs, summing to 71 s.", "Its runs, timed or not, include those on the perfect crystal, and any on an element, but not those behind its hull of competing phases."]}}